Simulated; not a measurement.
{"fragment": "CH3CN", "formula": "C2H3N", "face": "NiSi(010)", "about": "Part of a network of reactions for the thermal atomic layer deposition of NiSi on itself. The slab was cut from the crystal at rev-vdW-DF2's lattice (a = 5.156, b = 3.364, c = 5.600 Å), and is 6.7 Å thick, with its lowest 40% of atoms held and Ni and Si outermost. In rev-vdW-DF2 its surface energy is 16% above that of the lowest face that was tried, (111), at chemical potentials midway between those of the film's equilibria with its two neighbouring solids. In rev-vdW-DF2's tests of this slab with Cl, CO and an adatom, a finer k-mesh than the energies' moved an energy of adsorption by up to 0.01 eV (0.9%), a wider cell (where the site was the same) by 0.05 eV (3.9%), and more held layers by 0.03 eV (2.3%), where the percentages are of those energies' mean size. Large adsorbates in the wide cell also shift the top atoms sideways, by up to 0.5 Å, which those tests don't cover. ", "method": "Plane-wave PAW DFT. rev-vdW-DF2 made the structures and vibrations, from starts that learned potentials proposed, and r²SCAN+rVV10, optB88-vdW and RPBE are single points on those structures. optB88-vdW is close kin to rev-vdW-DF2, so their agreement shows little, and RPBE has no dispersion, so it binds large fragments too weakly. A star marks what is adsorbed. Each fragment is alone in its cell on a clean face, where a film that grows is crowded and rough. Energies are electronic, with no zero-point energy unless they say so. The slab is Ni40Si40, with its lowest 32 atoms held, in a cell of 1.16 nm² by 22.5 Å, with a dipole correction. Its k-mesh is 2×2 shifted for structures and 3×3 shifted for energies, which are extrapolated from a Gaussian smearing of 0.2 eV. Each energy had a search for lower electronic states. rev-vdW-DF2's also tested for a magnet, and the other methods have spin only where it found one. Free molecules and solids were relaxed in rev-vdW-DF2 too, in cells and meshes of their own, and each method has one cutoff for them and the slab. Atoms count as bonded within 1.22 times the sum of their covalent radii plus 0.1 Å, and hollows of different stacking aren't told apart. Wavenumbers are with the slab held still, so by the reduced mass the stretch of a bond to one of its atoms is too low, by up to about half where that atom is much the lighter.", "search": "The learned potential PET-MAD relaxed 112 starts, which were made by docking it at random sites. It then tried 64 changes to the lowest. Another learned potential relaxed 144 more starts. DFT relaxed 3 of the proposed structures.", "known_errors": ["Against 9 binding energies of H, O and small molecules on Ru, Rh and Ir, derived from measurements, the mean absolute error was 0.33 eV (29% of the mean size) in rev-vdW-DF2, 0.49 (43%) in r²SCAN+rVV10, 0.33 (29%) in optB88-vdW and 0.29 (25%) in RPBE. In rev-vdW-DF2, all of them were too strong. RPBE's error is mostly that of NH₃ and two alkanes, which it binds too weakly or not at all. In rev-vdW-DF2, 7 differences between them of over 0.2 eV (0.61 on average) were 25% off, and 100% had the right sign. So rev-vdW-DF2 missed our pass mark (0.2 eV and 25%, with differences under 50% off and 85% right in sign). Trends between faces are barely tested. No measured case had a halogen, a precursor or a large ligand, or was on Mo or a compound.", "A random 75 early fragments were searched again, about three times as hard and from another seed. In rev-vdW-DF2 that found a state over 0.1 eV lower (3% of a mean formation energy) in 6 of them, by at most 0.8 eV. The larger ones among them had had about 50 to 65 starts on PET-MAD, where later ones have 112."], "adsorption_energy_eV": {"reaction": "CH3CN(g) → CH3CN*", "rev-vdW-DF2": -1.73, "r²SCAN+rVV10": -2.02, "optB88-vdW": -1.73, "RPBE": -0.99, "range": "1.03 eV, 64% of their mean size (0.29 eV without RPBE)", "signs": "agree"}, "formation_energy_eV": {"reaction": "2 CH4(g) + NH3(g) → CH3CN* + 4 H2(g)", "rev-vdW-DF2": 1.67, "r²SCAN+rVV10": 1.82, "optB88-vdW": 1.57, "RPBE": 2.49, "range": "0.92 eV, 49% of their mean size (0.25 eV without RPBE)", "signs": "agree"}, "desorption": {"about": "Whole, by detailed balance with an ideal gas, assuming that every collision sticks with no barrier, on 15 sites a nm². It may react sooner. The adsorbate's atoms vibrate harmonically on a rigid slab, with imaginary modes and those under 50 cm⁻¹ raised to that, which understates the entropy of what is loosely bound.", "°C": [200, 300, 400], "rev-vdW-DF2_zero_point_change_on_adsorbing_eV": 0.04, "free_energy_of_adsorption_at_10_Pa_eV": {"rev-vdW-DF2": [-0.47, -0.22, 0.03], "r²SCAN+rVV10": [-0.76, -0.5, -0.25], "optB88-vdW": [-0.47, -0.21, 0.04], "RPBE": [0.27, 0.52, 0.77]}, "log10_rate_constant_per_s": {"rev-vdW-DF2": [-0.9, 2.1, 4.3], "r²SCAN+rVV10": [-3.9, -0.3, 2.2], "optB88-vdW": [-0.9, 2.2, 4.3], "RPBE": [6.9, 8.6, 9.8], "range": [10.8, 8.9, 7.6], "range_without_RPBE": [3.0, 2.5, 2.1]}}, "in_rev-vdW-DF2": {"bonded": "C to 1 Si; N to 1 Si", "bonds_to_the_slab_Å": {"C5–Si(s)": [1.96], "N6–Si(s)": [1.75]}, "own_bonds_Å": {"C1–H2": 1.1, "C1–H3": 1.1, "C1–H4": 1.1, "C1–C5": 1.5, "C5–N6": 1.28}, "bader_charge_e": -1.3, "bader_charges_e": {"C1": 0.01, "H2": 0.04, "H3": 0.03, "H4": 0.03, "C5": 0.13, "N6": -1.53}, "work_function_eV": {"clean": 5.01, "with_it": 4.78}, "largest_move_of_a_slab_atom_Å": 0.19, "wavenumbers_cm-1": "57 113 185 221 302 367 424 630 942 971 1079 1332 1404 1410 1547 2922 2983 3030", "poses_and_their_eV_above_it_on_the_structures_mesh": [["C to 1 Si; N to 1 Si", 0.0], ["C to 1 Si; N to 1 Si", 0.11], ["C to 1 Ni; N to 1 Si", 0.4]], "structure_Å": "C1 0.00 0.00 3.01; H2 -0.40 0.61 3.83; H3 1.09 -0.14 3.13; H4 -0.45 -1.01 3.04; C5 -0.30 0.63 1.68; N6 -1.01 1.68 1.55; Si(s) 0.49 -0.06 0.03; Si(s) -1.64 2.37 0.07"}, "run_times": ["a search for a fragment's poses with the learned potential PET-MAD (86 atoms): 698 s on 16 vCPUs (Intel Xeon).", "relaxations with a learned potential, and not DFT (86 atoms): 26 s on one shared H100.", "rev-vdW-DF2 relaxation of a slab, 4 runs (80 to 86 atoms): 40 to 138 s each on 16 vCPUs (AMD EPYC, Intel Xeon).", "rev-vdW-DF2 single point on a slab, with a search for lower electronic states, 3 runs (80 to 86 atoms): 25 to 352 s each on 16 vCPUs (AMD EPYC, Intel Xeon).", "r²SCAN+rVV10 single point on a slab, with a search for lower electronic states, 2 runs (80 to 86 atoms): 243 to 255 s each on 16 vCPUs (AMD EPYC, Intel Xeon).", "optB88-vdW single point on a slab, with a search for lower electronic states, 2 runs (80 to 86 atoms): 48 to 60 s each on 16 vCPUs (AMD EPYC, Intel Xeon).", "RPBE single point on a slab, with a search for lower electronic states, 2 runs (80 to 86 atoms): 28 to 42 s each on 16 vCPUs (AMD EPYC).", "rev-vdW-DF2 force constants of an adsorbate by finite differences in the DFT code (86 atoms): 529 s on 16 vCPUs (AMD EPYC)."]}